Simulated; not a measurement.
{"formula": "La2ScGe2", "space_group": "P4/mbm", "property": "magnetic moments under pressure", "method": {"name": "r²SCAN, from cells of slightly less and more volume with the shape and atoms relaxed, at 0 K", "program": "dft", "known_error": "In our tests of r²SCAN on three strongly magnetic metals, the net moment's fall with pressure was within 12% of the measured one in two of them, but three times too small in YFe₂, and in 29 crystals whose d ln m/d ln V was 1 or more, another meta-GGA found no magnetic order in half, and typically differed by a factor of two in the rest."}, "caution": "The crystal's structure or ground state is in some doubt; see the notes after the results.", "values": {"log_moment_slope_with_log_volume": 2.42, "hydrostatic_bulk_modulus_GPa": 68.6}, "structure": {"cell": {"a": 7.587, "c": 4.561}, "sites": [["La", "4g", 0.1754, 0.6754, 0], ["Sc", "2b", 0, 0, 0.5], ["Ge", "4h", 0.3756, 0.8756, 0.5]], "relaxed_in": "r²SCAN", "starting_structure": "a calculated one from the Alexandria database"}, "ground_state": {"method": "r²SCAN", "program": "dft", "energy_above_hull_meV_per_atom": 61, "magnetic_order": "ferromagnetic"}, "notes_on_the_results": {"notes": ["With 2% less and more volume (steps of 0.02 in ln V), and the shape and atoms relaxed, in the same magnetic order, the pressure changes by +1.43 and −1.32 GPa, which is a bulk modulus of 68.6 GPa. Each 1% of volume changes a by 0.37% and c by 0.26%.", "The integral of the spin density's size, which is 0.12 μB per atom, changes by −5.09% when squeezed and by +4.60% when stretched, so d ln m/d ln V is 2.42. The net moment changes by −0.028 and +0.025 μB per formula unit.", "The remaining notes are on the crystal's structure and ground state.", "DFT often gives a metal weak moments that the real one lacks, so this one's may not be real."]}, "run_times": {"this_property": ["r²SCAN relaxation in a fixed cell, 5 runs (10 atoms, 350 k-points, spin-polarised): from 20 s (1 step) to 51 s (4 steps) on 16 vCPUs (Intel Xeon), summing to 3.0 min."]}}